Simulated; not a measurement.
{"formula": "OsAl2", "space_group": "I4/mmm", "property": "relaxed structure and ground state", "method": {"name": "HSEsol", "program": "dft", "in_general": "The crystal is relaxed with density functional theory in a plane-wave PAW code, using HSEsol, a hybrid of PBEsol with a quarter of exact exchange at short range, with spin. DFT starts from a learned potential's guess (PET-MAD or PET-OMat) where that lies near the starting structure, and from the starting structure too where the guess goes far. A few collinear magnetic orders are tried wherever a moment survives, and the relaxation keeps the starting symmetry unless such an order lowers it. All this is at 0 K, for perfectly ordered crystals, without zero-point energy, spin–orbit coupling, a Hubbard U or long-range dispersion forces. Here r²SCAN relaxes each crystal first and searches its magnetic orders. HSEsol then relaxes it again on a coarser k-mesh, and its energy is corrected to the usual mesh by the change that r²SCAN shows between the two. In HSE06, where we tested it, that leaves an error of about 2 meV per atom in an insulator, and up to 20 in a metal. Where both functionals give a crystal no moments and a gap of over 0.15 eV, and r²SCAN shows that the coarser mesh displaces its structure, that is corrected in the same way.", "caveats": ["HSEsol keeps HSE06's screening length, which HSE06's authors chose partly by its agreement with 13 solids' measured band gaps, and this crystal may have been among them."]}, "structure": {"cell": {"a": 3.135, "c": 8.263}, "sites": [["Os", "2a", 0, 0, 0], ["Al", "4e", 0, 0, 0.3392]], "relaxed_in": "HSEsol", "starting_structure": "a calculated one from the Materials Project", "before_relaxation": {"space_group": "I4/mmm", "cell": {"a": 3.155, "c": 8.303}, "sites": [["Os", "2a", 0, 0, 0], ["Al", "4e", 0, 0, 0.3387]]}}, "values": {"volume_Å3_per_atom": 13.53, "density_g_per_cm3": 9.99, "formation_energy_eV_per_atom": -0.717, "band_gap_eV": 0.96, "least_direct_gap_eV": 2.09, "magnetic_order": "none"}, "notes_on_the_results": {"notes": ["Relaxed OsAl₂: space group I4/mmm, 3 atoms in the primitive cell, 13.53 Å³ per atom, 9.99 g/cm³", "Neighbours: Os has 10 Al (8 at 2.58 and 2 at 2.80 Å) and 4 Os at 3.13 Å. Al has 5 Os (4 at 2.58 and 1 at 2.80 Å) and 5 Al at 2.66 Å.", "Formation energy: −0.717 eV per atom, from hcp Os (space group P6_3/mmc) and fcc Al (space group Fm-3m).", "Magnetism: no moments. No lower state with moments came from a search in r²SCAN, or from a start with high spins in HSEsol.", "r²SCAN had relaxed the crystal to 13.80 Å³ per atom.", "Band gap (HSEsol): 0.96 eV, indirect, from a point near k = (0.22, 0.22, 0) to a point near k = (0.31, 0.31, 1). The least direct gap is 2.09 eV, at a point near k = (0.5, 0.35, 0.5). On this structure r²SCAN's gap is 0.45 eV, and its least direct gap is 1.49 eV. Here k is in the reciprocal axes of the conventional cell."]}, "run_times": {"this_calculation": ["r²SCAN single point, 5 runs (3 atoms): from 3 s (864 k-points) to 10 s (1,152 k-points) on 4 vCPUs (Intel Xeon), summing to 26 s.", "r²SCAN relaxation (3 atoms, 512 k-points, 6 steps): 5 s on 4 vCPUs (Intel Xeon).", "HSEsol single point, 3 runs (3 atoms, 243 k-points): from 8 s to 26 s (spin-polarised) on 16 vCPUs (Intel Xeon), summing to 53 s.", "HSEsol relaxation (3 atoms, 243 k-points, 4 steps): 36 s on 16 vCPUs (Intel Xeon).", "r²SCAN single point with band energies, 3 runs (3 atoms, 512 k-points): from 4 s (bands at 47 k-points) to 7 s (bands at 286 k-points) on 4 vCPUs (Intel Xeon), summing to 16 s.", "HSEsol single point with band energies (3 atoms, 432 k-points, bands at 6 k-points): 30 s on 16 vCPUs (Intel Xeon).", "Together these used 35 vCPU-minutes."]}}